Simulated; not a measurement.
{"formula": "DyMn2", "space_group": "Cmcm", "property": "orbital make-up of the electronic states", "method": {"name": "r²SCAN, with Löwdin's projections of the states", "program": "our DFT code", "known_error": "In our tests on 61 crystals, our DFT code and VASP agreed within 0.05 eV on a centre and 1 point on a share nine times in ten, but another choice of orbitals often changes a share by 10 to 60% of itself, and typically moves a centre by 0.1 eV, or by 0.3 for an early metal's d and 0.7 for a metal's p."}, "notes": ["Our DFT code projects the states on free atoms' orbitals, made orthogonal by Löwdin's method, and our own script averages over energy, so counts and shares are approximate.", "A shell's centre is the mean energy of the middle 80% of its filled states, over all its element's atoms, and its marks are the means around their 10% and 90% points. Its count includes its share of the bonds, so a formally empty shell has one too.", "Energies are from the Fermi level, and states are counted down to −12 eV, or −17 for Dy 5d. A shell may have gaps between its marks, so its centre is a mean and needn't be a level. Weight in a distant band can pull a mark far out, and the centre too.", "Densities of states are of both spins, and are converged to about 5%, except beside narrow peaks and in dips. Those at the Fermi level are averaged over about 0.1 eV, so beside a steep edge they take in its tail.", "The rest of the states lies in shells that aren't named, such as most elements' outer s, or in no orbital, as between the atoms. Most metals' empty p shells aren't projected on, so their neighbours' counts and shares take in part of that weight.", "The d shell of Dy is wide enough to take in part of the neighbours' states, so its weight in the filled states and at the Fermi level can be too high.", "The remaining notes are on the crystal's structure and ground state.", "Dy is calculated as trivalent, with its 4f electrons held in the core, so their moment and levels are left out. Its PAW file is pslibrary's, regenerated with an added f projector that was set by agreement with VASP.", "A non-collinear magnetic order, of which none was calculated, may be lower.", "r²SCAN can give a metal moments that are too large, or that the real one lacks, and can choose the wrong order.", "r²SCAN's large moments on Mn made several metals' volumes over 5% too large in our tests."], "values": {"filled_shells": {"Dy 5d": {"electrons_per_atom": 2.5, "centre_eV": -1.64, "lower_mark_eV": -4.0, "upper_mark_eV": -0.3}, "Mn 3d": {"electrons_per_atom": 5.5, "centre_eV": -3.06, "lower_mark_eV": -3.9, "upper_mark_eV": -1.0}}, "states_at_the_fermi_level_per_eV_per_atom": 0.8, "mean_states_per_eV_per_atom_in_ranges_from_the_fermi_level": {"−1.5 to 0 eV": 0.86, "−0.3 to 0 eV": 0.92, "0 to 0.3 eV": 0.74, "0 to 1.5 eV": 1.17}, "shares_at_the_fermi_level_percent": {"Mn 3d": 41, "Dy 5d": 35, "the rest": 24}, "states_at_the_fermi_level_per_eV_per_atom_of_its_element": {"Dy 5d": 0.84, "Mn 3d": 0.5}}, "structure": {"cell": {"a": 5.534, "b": 9.407, "c": 8.945}, "sites": [["Dy", "8f", 0, 0.3299, 0.0633], ["Mn", "4a", 0, 0, 0], ["Mn", "4c", 0, 0.8177, 0.25], ["Mn", "8g", 0.2479, 0.0709, 0.25]], "relaxed_in": "r²SCAN", "starting_structure": "a calculated one from the Materials Project"}, "ground_state": {"method": "r²SCAN", "program": "our DFT code", "energy_above_hull_meV_per_atom": 12, "magnetic_order_without_4f_moments": "ferrimagnetic"}, "notes_on_the_results": {"notes": ["Within 1.5 eV of the Fermi level the density of states, per eV and atom and averaged over about 0.1 eV, is highest (1.72) at +1.15 eV. Within 1.5 eV of the Fermi level it is lowest (0.51) at the lower end of that range.", "The remaining notes are on the crystal's structure and ground state.", "The crystal's relaxation began in space group P6_3/mmc with 12 atoms in the primitive cell, and didn't keep that symmetry.", "The crystal lies 12 meV per atom above another structure of this formula, one from the Materials Project in space group Fd-3m.", "Its opposed Mn moments are equal, as in an antiferromagnet, and it counts as ferrimagnetic only because no symmetry relates their sites."]}, "run_times": {"this_property": ["Our DFT code, r²SCAN single point with density of states (12 atoms, 256 k-points, 1,568-point k-mesh for the density of states, spin-polarised): 93 s on 16 vCPUs (AMD EPYC)."]}}